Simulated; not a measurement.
{"formula": "CsYP4O12", "space_group": "P2_1/c", "property": "band gap", "method": {"name": "HSE06, without phonons or spin–orbit coupling, but for the values that name the coupling", "program": "dft"}, "notes": ["Coordinates of k are in the reciprocal axes of the conventional cell."], "structure": {"cell": {"a": 10.281, "b": 8.885, "c": 12.868, "beta": 123.54}, "sites": [["Cs", "4e", 0.2196, 0.064, 0.0407], ["Y", "4e", 0.3163, 0.7267, 0.819], ["P", "4e", 0.0307, 0.0271, 0.2869], ["P", "4e", 0.1995, 0.6096, 0.0271], ["P", "4e", 0.329, 0.1732, 0.3697], ["P", "4e", 0.3895, 0.0913, 0.743], ["O", "4e", 0.0414, 0.5455, 0.9063], ["O", "4e", 0.0788, 0.5841, 0.7273], ["O", "4e", 0.1263, 0.5959, 0.2935], ["O", "4e", 0.1601, 0.1583, 0.3494], ["O", "4e", 0.1627, 0.7118, 0.0993], ["O", "4e", 0.2696, 0.0473, 0.6], ["O", "4e", 0.2818, 0.2073, 0.7597], ["O", "4e", 0.2974, 0.6693, 0.9843], ["O", "4e", 0.3735, 0.0299, 0.3377], ["O", "4e", 0.4235, 0.5424, 0.3237], ["O", "4e", 0.4326, 0.2449, 0.4934], ["O", "4e", 0.4782, 0.6765, 0.7444]], "relaxed_in": "r²SCAN", "starting_structure": "a calculated one from the Materials Project"}, "values": {"band_gap_eV": 7.66, "gap_type": "direct", "valence_top_at": "Γ", "conduction_bottom_at": "Γ", "least_direct_gap_eV": 7.66, "band_gap_with_spin_orbit_eV": 7.67}, "ground_state": {"method": "r²SCAN", "program": "dft", "energy_above_hull_meV_per_atom": 0, "band_gap_eV": 6.5, "magnetic_order": "none"}, "notes_on_the_results": {"notes": ["The valence bands are as high at a point near k = (0.19, 0, 0.22), to within 0.01 eV.", "The gap with spin–orbit coupling is HSE06's, plus the 0.01 eV that the coupling adds to the gap in r²SCAN on this structure."], "on_the_method": {"known_error": "In our tests on 19 crystals other than halides to which it gave over 6 eV, HSE06 missed the measured gap, mostly an edge of absorption, by 0.65 eV on average, and was usually too narrow."}}, "run_times": {"this_property": ["HSE06 single point with band energies (72 atoms, 8 k-points, bands at 5 k-points): 76 s on 32 vCPUs (Intel Xeon).", "r²SCAN+SOC single point with band energies (72 atoms, 18 k-points, with a search for the band edges over many further k-points): 93 s on 16 vCPUs (AMD EPYC).", "Together these used 65 vCPU-minutes.", "Of these, the runs added for a study of the band edges with spin–orbit coupling (methods run: r²SCAN+SOC) used 25 vCPU-minutes.", "A calculation may also rest on runs that weren't added for it."]}}